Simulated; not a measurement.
{"fragment": "H", "formula": "H", "covered_by": "CH3*, 8 in the cell, or 7.8 a nm²", "face": "Ir(111)", "about": "Part of a network of reactions for the thermal atomic layer deposition of Ir on itself. The slab was cut from the crystal at rev-vdW-DF2's lattice (a = 3.859 Å), and is 11.1 Å thick, with its lowest 67% of atoms held. In rev-vdW-DF2's tests of this slab with Cl, CO and an adatom, a finer k-mesh than the energies' moved an energy of adsorption by up to 0.02 eV (1.0%), a wider cell (where the site was the same) by 0.05 eV (2.3%), and more held layers by 0.06 eV (2.9%), where the percentages are of those energies' mean size.", "method": "Plane-wave PAW DFT in our DFT code. rev-vdW-DF2 made the structures and vibrations, from starts that learned potentials proposed, and r²SCAN+rVV10, optB88-vdW and RPBE are single points on those structures. optB88-vdW is close kin to rev-vdW-DF2, so their agreement shows little. RPBE has no dispersion, so it binds large fragments too weakly, to the slab and to each other. A star marks what is adsorbed. Energies are electronic, with no zero-point energy unless they say so. PET-MAD ran with D3 dispersion. The slab is Ir96, with its lowest 64 atoms held, in a cell of 1.03 nm² by 27.5 Å, with a dipole correction. Its k-mesh is 2×2 shifted for structures and 3×3 shifted for energies, which are extrapolated from a Gaussian smearing of 0.2 eV. Each energy had a search for lower electronic states. rev-vdW-DF2's also tested for a magnet, and the other methods have spin only where it found one. In a bond or a structure the slab's atoms are marked (s) and the layer's (l), and z is from the slab's highest atom under the layer alone. Atoms count as bonded within 1.22 times the sum of their covalent radii plus 0.1 Å, and hollows of different stacking aren't told apart. Wavenumbers are with the slab held still, so by the reduced mass the stretch of a bond to one of its atoms is too low, by up to about half where that atom is much the lighter. The layer is held still too, so the stretch of a heavy atom's bond to one of its light atoms can be several times too low. The layer's copies are spectators, and whatever the equation names is added to them. Every structure has that same count, which stay whole on the slab but are arranged anew, and its energy is taken against the layer alone, as its own search arranged it, which needn't be the lowest way. What is added can squeeze the spectators into the rest of a small cell, which can cost more than on a wide face at this coverage. Only a metal atom that is added, bare or in a complex, may bond to spectators, and not if one of its ligands is their like. Any other bond to one counts as another species, and so as another step. Whether such a layer would form, or last at a process's temperature, isn't tested here.", "the_layer_alone_in_rev-vdW-DF2": {"copies_by_their_bonds": {"C to 1 Ir": 8}}, "known_errors": ["Against 9 binding energies of H, O and small molecules on Ru, Rh and Ir, derived from measurements, the mean absolute error was 0.33 eV (29% of the mean size) in rev-vdW-DF2, 0.49 (43%) in r²SCAN+rVV10, 0.33 (29%) in optB88-vdW and 0.29 (25%) in RPBE. In rev-vdW-DF2, all of them were too strong. RPBE's error is mostly that of NH₃ and two alkanes, which it binds too weakly or not at all. In rev-vdW-DF2, 7 differences between them of over 0.2 eV (0.61 on average) were 25% off, and 100% had the right sign. So rev-vdW-DF2 missed our pass mark (0.2 eV and 25%, with differences under 50% off and 85% right in sign). Trends between faces are barely tested. No measured case had a halogen, a precursor or a large ligand, or was on Mo or a compound.", "That check is of clean faces. Among spectators only two values were checked, water's binding among O on Ru and CO's barrier to burning among O on Rh (with 0.44 of a layer, against the measured 0.5), and the mean absolute error was 0.18 eV (20% of the mean size) in rev-vdW-DF2, 0.33 (37%) in r²SCAN+rVV10, 0.18 (21%) in optB88-vdW and 0.27 (30%) in RPBE. These are too few for a pass.", "A lower arrangement may exist. A fragment that is no step's reactant has seldom had such a start.", "Of 161 random states and tops on covered faces, a search twice as long from another seed found one lower by over 0.1 eV for 29 (18%), by 1.12 eV at most, and only a higher one for 25. It found one for 1 of the 2 that had none.", "In 14 random cases with no spin in the narrower cells, VASP's r²SCAN+rVV10 gave the saddles' heights over their two ends within 0.008 eV of this program's on average (1.0% of their mean size), and 0.04 eV at worst."], "search": "The learned potential PET-MAD relaxed 72 starts, and then 32 changes to the lowest. Some were set aside, as a spectator rose out of contact with the slab (15 starts). Another learned potential relaxed the lowest again. DFT relaxed 5 of the proposed structures.", "reaction": "0.5 H2(g) → H*", "its_energy_eV": {"covered": {"rev-vdW-DF2": -0.28, "r²SCAN+rVV10": -0.4, "optB88-vdW": -0.24, "RPBE": -0.07, "range": "0.33 eV, 133% of their mean size (0.16 eV without RPBE)", "signs": "agree"}, "clean": {"rev-vdW-DF2": -0.5, "r²SCAN+rVV10": -0.62, "optB88-vdW": -0.47, "RPBE": -0.37}}, "rise_from_the_clean_face_eV": {"rev-vdW-DF2": 0.22, "r²SCAN+rVV10": 0.22, "optB88-vdW": 0.23, "RPBE": 0.31, "range": "0.09 eV, 37% of their mean size (0.01 eV without RPBE)", "signs": "agree"}, "in_rev-vdW-DF2": {"bonded": "H to 1 Ir", "bonded_on_the_clean_face": "H to 1 Ir", "bonds_to_the_slab_Å": {"H1–Ir(s)": [1.59]}, "bader_charge_e": -0.07, "work_function_eV": {"the_layer_alone": 4.86, "with_it": 4.88}, "wavenumbers_cm-1": "560 596 2210", "to_the_nearest_spectators_Å": ["H1–H(l) 2.02", "H1–H(l) 2.02", "H1–H(l) 2.28"], "structure_Å": "H1 0.00 0.00 1.47; Ir(s) -0.06 0.01 -0.11; H(l) 0.30 1.74 2.45; H(l) 0.33 -1.73 2.46; H(l) 2.00 -0.01 2.57"}, "run_times": ["a search for a fragment's layers with the learned potential PET-MAD (152 atoms): 4,405 s on 16 vCPUs (AMD EPYC).", "anneals by molecular dynamics, and relaxations with a learned potential, and not DFT (128 atoms): 128 s on one shared H100.", "relaxations with a learned potential, and not DFT, 2 runs (128 to 129 atoms): 1 s each on one shared H100.", "rev-vdW-DF2 relaxation of a slab in our DFT code, 9 runs (128 to 129 atoms): 72 to 209 s each on 16 vCPUs (AMD EPYC, Intel Xeon).", "rev-vdW-DF2 single point on a slab in our DFT code, with a search for lower electronic states, 3 runs (128 to 129 atoms): 56 to 607 s each on 16 vCPUs (AMD EPYC, Intel Xeon).", "a search for a fragment's poses with the learned potential PET-MAD (97 atoms): 74 s on 16 vCPUs (Intel Xeon).", "a search for a fragment's poses among spectators with the learned potential PET-MAD (129 atoms): 485 s on 16 vCPUs (Intel Xeon).", "r²SCAN+rVV10 single point on a slab in our DFT code, with a search for lower electronic states, 2 runs (128 to 129 atoms): 213 to 360 s each on 16 vCPUs (AMD EPYC).", "optB88-vdW single point on a slab in our DFT code, with a search for lower electronic states, 2 runs (128 to 129 atoms): 77 to 182 s each on 16 vCPUs (AMD EPYC, Intel Xeon).", "RPBE single point on a slab in our DFT code, with a search for lower electronic states, 2 runs (128 to 129 atoms): 59 to 142 s each on 16 vCPUs (AMD EPYC, Intel Xeon).", "rev-vdW-DF2 force constants of an adsorbate by finite differences in our DFT code (129 atoms): 190 s on 16 vCPUs (AMD EPYC)."]}